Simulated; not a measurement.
{"formula": "CaIn5Al", "space_group": "P4/mmm", "property": "Bader charges", "method": {"name": "r²SCAN, with Bader's analysis of the density", "program": "our DFT code", "known_error": "In our tests on over 100 crystals, our DFT code's and VASP's mean charges of an element differed by 0.01 e in the median, and by about 0.3 e at most, in perchlorates, where our DFT code's match a calculation with all the electrons."}, "notes": ["A Bader charge is not an oxidation state: in a salt it's usually smaller, and in an alloy it also counts how the atoms share the space.", "Our own script averages the atoms' charges, and gives any maximum of the density on a bond between two like atoms of a non-metal or metalloid to those atoms.", "Electrons between the atoms, as in an electride, count as an atom's unless the density has a maximum there."], "values": {"mean_charges_e": {"Ca": 1.32, "In": -0.36, "Al": 0.46}, "mean_basin_volumes_Å3": {"Ca": 14.7, "In": 29.5, "Al": 16.8}}, "structure": {"cell": {"a": 4.864, "c": 7.571}, "sites": [["Ca", "1a", 0, 0, 0], ["In", "1c", 0.5, 0.5, 0], ["In", "4i", 0, 0.5, 0.2927], ["Al", "1b", 0, 0, 0.5]], "relaxed_in": "r²SCAN", "starting_structure": "a calculated one from the Alexandria database"}, "ground_state": {"method": "r²SCAN", "program": "our DFT code", "energy_above_hull_meV_per_atom": 63, "magnetic_order": "none"}, "run_times": {"this_property": ["Our DFT code, r²SCAN single point with Bader charges (7 atoms, 490 k-points): 17 s on 4 vCPUs (AMD EPYC)."]}}